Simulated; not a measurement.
{"formula": "Cs2CaNiCl6", "space_group": "R-3m", "property": "electric field gradients and quadrupole couplings", "method": {"name": "r²SCAN+U+rVV10 (U = 2.4 eV on Ni)", "program": "our DFT code", "known_error": "In our tests on 74 crystals, none a known magnet or with a U, 83 quadrupole couplings lay typically 10% from the measured ones, but small ones can be far off, and in four salts with nearly degenerate d orbitals Fe's Mössbauer splittings were mostly 1.6 to 3 times too large."}, "notes": ["The gradients are for atoms at rest. Vzz is the tensor's principal value of largest size. A coupling is the size of eQVzz/h, for the isotope's tabulated quadrupole moment Q (Stone, IAEA, INDC(NDS)-0833, 2021). A site's number counts its element's sites in the structure's order.", "The gradients are those of the magnetic state, whose order, uneven filling of the orbitals or slight distortion can give a site a gradient or an asymmetry that the structure's symmetry forbids. Where it makes a site's atoms differ, the largest is given. An NQR line leaves out the hyperfine field of that order, which would split it.", "The remaining notes are on the crystal's structure and ground state.", "In our tests on five chlorides and bromides, the gap in r²SCAN with a U was up to 1.5 eV too narrow.", "r²SCAN+U+rVV10 can choose the wrong magnetic order, or give one to a crystal that really has none."], "caution": "Some of these results are doubtful; see the notes after them.", "values": {"sites": {"Cs1": {"Vzz_1e21_V_per_m2": 1.08, "asymmetry": 0.0, "isotope": "133Cs", "quadrupole_coupling_size_MHz": 0.089, "highest_NQR_line_MHz": 0.019}, "Cs2": {"Vzz_1e21_V_per_m2": 2.0, "asymmetry": 0.0, "isotope": "133Cs", "quadrupole_coupling_size_MHz": 0.166, "highest_NQR_line_MHz": 0.036}, "Ca": {"Vzz_1e21_V_per_m2": -0.59, "asymmetry": 0.01, "isotope": "43Ca", "quadrupole_coupling_size_MHz": 0.585, "highest_NQR_line_MHz": 0.125}, "Ni1": {"Vzz_1e21_V_per_m2": -0.018, "asymmetry": 0.05, "isotope": "61Ni", "quadrupole_coupling_size_MHz": 0.072, "highest_NQR_line_MHz": 0.036}, "Ni2": {"Vzz_1e21_V_per_m2": -0.122, "asymmetry": 0.09, "isotope": "61Ni", "quadrupole_coupling_size_MHz": 0.477, "highest_NQR_line_MHz": 0.239}, "Cl1": {"Vzz_1e21_V_per_m2": 7.34, "asymmetry": 0.49, "Vzz_axis": "towards a neighbouring Ni", "isotope": "35Cl", "quadrupole_coupling_size_MHz": 14.5, "highest_NQR_line_MHz": 7.54}, "Cl2": {"Vzz_1e21_V_per_m2": 8.98, "asymmetry": 0.03, "Vzz_axis": "along its bonds to Ca and Ni", "isotope": "35Cl", "quadrupole_coupling_size_MHz": 17.7, "highest_NQR_line_MHz": 8.87}}}, "structure": {"cell": {"a": 7.287, "c": 36.366}, "sites": [["Cs", "6c", 0, 0, 0.1271], ["Cs", "6c", 0, 0, 0.2889], ["Ca", "6c", 0, 0, 0.4115], ["Ni", "3a", 0, 0, 0], ["Ni", "3b", 0, 0, 0.5], ["Cl", "18h", 0.1581, 0.8419, 0.4612], ["Cl", "18h", 0.1561, 0.8439, 0.0384]], "relaxed_in": "r²SCAN+U+rVV10 (U = 2.4 eV on Ni)", "starting_structure": "a calculated one from the Alexandria database"}, "ground_state": {"method": "r²SCAN+U+rVV10", "program": "our DFT code", "energy_above_hull_meV_per_atom": 24, "magnetic_order": "antiferromagnetic", "kind_of_order_is_decided_in_this_method": false}, "notes_on_the_results": {"notes": ["By Löwdin's projections, Cl1's p orbital along the axis of Vzz holds 1.79 electrons, and the two across it 1.86 each on average; Cl2's p orbital along the axis of Vzz holds 1.78 electrons, and the two across it 1.88 each on average. These counts move charge from anions to cations, so they compare only between sites with like neighbours, and to about 0.03 electron. In our tests an imbalance of under 0.2 electron followed the gradient poorly.", "The gradient at Ni1 and Ni2 is less sure than the known error says. In our repeats of gradients over 0.3 × 10²¹ V/m² that passed our other checks, our DFT code's and VASP's sizes differed by over a quarter at 17 of 48 sites of Ni and 12 of 44 of Ir, against 4% of all others.", "The remaining notes are on the crystal's structure and ground state.", "The magnetic order is undecided, since the lowest states are too close to rank with confidence. The spins lie 7.3 Å or more apart and hardly couple, so they would be paramagnetic at all but the lowest temperatures."]}, "run_times": {"this_property": ["Our DFT code, r²SCAN+U+rVV10 single point with electric field gradients (40 atoms, 50 k-points, spin-polarised): 88 s on 16 vCPUs (Intel Xeon).", "Our DFT code, r²SCAN+U+rVV10 single point (40 atoms, 50 k-points, spin-polarised): 2.3 min on 16 vCPUs (Intel Xeon).", "Together these used 60 vCPU-minutes."]}}